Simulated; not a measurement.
{"formula": "AgSeO3", "space_group": "C2/m", "property": "relaxed structure and formation energy", "method": {"name": "r²SCAN+rVV10", "program": "dft", "known_error": "On layered crystals in our tests, it missed measured formation enthalpies by 0.08 eV per atom and volumes by 1.9% on average. Its competing phases and elements may have used one too. Put on one zero, their energies agreed within 0.13 meV per atom in nine of ten, but about one magnetic run in fifty ended in another state."}, "notes": ["The hull is built from a list of measured and predicted phases of these elements, in the same method. Most of those were relaxed by a learned potential and then loosely by DFT, which in a few left the potential's cell as it was.", "In our tests the cohesive energies of 22 transition metals missed by 0.4 eV per atom on average, and a compound carries its elements' errors in proportion.", "A label such as O1 counts that element's sites, in the structure's order.", "The formation energy is relative to fcc Ag, trigonal Se and O₂ molecules.", "Its gap is called direct or indirect in the zone of the magnetic cell, which is twice as large as the crystal's primitive cell and folds its bands.", "Without a U, the gap in r²SCAN+rVV10 of a compound with moments on an open d shell can be several times too narrow.", "r²SCAN+rVV10 can choose the wrong magnetic order, or give one to a crystal that really has none."], "caution": "Some of these results are doubtful; see the notes after them.", "values": {"formation_energy_eV_per_atom": -0.564, "energy_above_hull_meV_per_atom": 56, "cohesive_energy_eV_per_atom": 3.45, "band_gap_eV": 0.42, "gap_is_direct": false, "least_direct_gap_eV": 0.53, "density_g_per_cm3": 5.02, "volume_Å3_per_atom": 15.52, "magnetic_order": "antiferromagnetic", "kind_of_order_is_decided_in_this_method": true, "net_moment_μB_per_formula_unit": 0.0, "dimensions_of_bonding": 2, "is_polar": false, "nearest_neighbours_Å": {"Se–O": 1.68, "Ag–O": 2.12}, "neighbours": {"Ag": "4 O (2 at 2.12 and 2 at 2.15 Å) and 2 Ag at 3.19 Å [AgO₄ square, angles 83 to 97°]", "Se": "3 O (2 at 1.68 and 1 at 1.76 Å) [SeO₃ trigonal pyramid]", "O1": "1 Se at 1.76 Å and 2 Ag at 2.15 Å", "O2": "1 Se at 1.68 Å and 1 Ag at 2.12 Å (Se–O–Ag 129°)"}, "lowest_mixture_of_other_formulas": [{"formula": "Ag2SeO4", "space_group": "Fddd", "share_of_atoms": 0.7, "formation_energy_eV_per_atom": -0.563, "structure_is_from": "the Materials Project"}, {"formula": "SeO2", "space_group": "P4_2/mbc", "share_of_atoms": 0.3, "formation_energy_eV_per_atom": -0.753, "structure_is_from": "the Materials Project"}], "energy_above_that_mixture_meV_per_atom": 56}, "structure": {"cell": {"a": 6.385, "b": 7.591, "c": 7.249, "beta": 117.92}, "sites": [["Ag", "4e", 0.25, 0.25, 0], ["Se", "4i", 0.1647, 0, 0.3554], ["O", "4i", 0.1286, 0, 0.848], ["O", "8j", 0.2728, 0.1787, 0.2915]], "relaxed_in": "r²SCAN+rVV10", "before_relaxation": {"source": "a calculated one, made by putting other elements into a structure from the Materials Project or the Crystallography Open Database and relaxing it with the learned potential PET-OMat", "space_group": "C2/m", "cell": {"a": 7.39, "b": 7.621, "c": 7.456, "beta": 118.63}, "sites": [["Ag", "4e", 0.25, 0.25, 0], ["Se", "4i", 0.1471, 0, 0.3357], ["O", "4i", 0.1194, 0, 0.8576], ["O", "8j", 0.2373, 0.1837, 0.2729]]}}, "notes_on_the_results": {"notes": ["DFT reaches this structure both by itself and after a learned potential has taken the relaxation's first steps. No distortion of lower symmetry was looked for, except any that an order of spins or orbitals brings, so the crystal may be unstable against one.", "In a separate calculation of its elastic constants at 0 K, a strain lowered the structure's energy, so it came out mechanically unstable. These values are for it undistorted.", "The strongest bonds, judged by their lengths, form layers, and the shortest contact between those is O–O at 3.06 Å.", "Another structure of this formula, one built by analogy in space group Pnma, lies 36 meV per atom below the crystal. That structure has a formation energy of −0.600 eV per atom and 13.4 Å³ per atom, and is listed with 20 atoms in its primitive cell. On its own mesh of k-points, that structure's gap is 0.3 eV in r²SCAN+rVV10 (a full calculation may find another magnetic order, and a gap that differs by about 1 eV)."]}, "run_times": {"relaxation_and_ground_state": ["r²SCAN+rVV10 single point, 3 runs (10 atoms): from 11 s (128 k-points, light settings) to 15 s (63 k-points, spin-polarised) on 4 vCPUs (AMD EPYC), summing to 39 s.", "r²SCAN+rVV10 single point, 18 runs (spin-polarised, light settings): from 5 s (10 atoms, 128 k-points) to 22 s (20 atoms, 72 k-points) on 16 vCPUs (AMD EPYC), summing to 3.1 min.", "r²SCAN+rVV10 relaxation, 8 runs (spin-polarised): from 8 s (10 atoms, 96 k-points, 2 steps) to 43 s (20 atoms, 50 k-points, 12 steps) on 16 vCPUs (AMD EPYC), summing to 3.3 min.", "r²SCAN+rVV10 single point with band energies, 2 runs (20 atoms, 120 k-points, spin-polarised): 20 s (bands at 37 k-points) and 46 s (bands at 150 k-points) on 16 vCPUs (AMD EPYC).", "Together these used 2.1 vCPU-hours."]}}